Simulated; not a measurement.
{"formula": "EuNb6Cl18", "space_group": "R-3", "property": "electric field gradients and quadrupole couplings", "method": {"name": "r²SCAN+rVV10", "program": "dft", "known_error": "In our tests on 74 crystals, none a known magnet or with a U, 83 quadrupole couplings lay typically 10% from the measured ones, but small ones can be far off, and in four salts with nearly degenerate d orbitals Fe's Mössbauer splittings were mostly 1.6 to 3 times too large."}, "notes": ["The gradients are for atoms at rest. Vzz is the tensor's principal value of largest size. A coupling is the size of eQVzz/h, for the isotope's tabulated quadrupole moment Q (Stone, IAEA, INDC(NDS)-0833, 2021). A site's number counts its element's sites in the structure's order.", "Spin–orbit coupling is left out, which can move the gradients at and beside Eu. In our tests it moved some heavy elements' by next to nothing, and Bi's in Bi₂Se₃ by over half.", "The remaining notes are on the crystal's structure and ground state.", "r²SCAN can make the volume of a compound of divalent Eu 5% too small."], "caution": "Some of these results are doubtful; see the notes after them.", "values": {"sites": {"Eu": {"Vzz_1e21_V_per_m2": null}, "Nb": {"Vzz_1e21_V_per_m2": -10.4, "asymmetry": 0.01, "isotope": "93Nb", "quadrupole_coupling_size_MHz": 80.3, "highest_NQR_line_MHz": 13.4}, "Cl1": {"Vzz_1e21_V_per_m2": 11.2, "asymmetry": 0.23, "Vzz_axis": "towards a neighbouring Nb", "isotope": "35Cl", "quadrupole_coupling_size_MHz": 22.1, "highest_NQR_line_MHz": 11.2}, "Cl2": {"Vzz_1e21_V_per_m2": -6.47, "asymmetry": 0.45, "Vzz_axis": "at 90° to its shortest bond (to Nb)", "isotope": "35Cl", "quadrupole_coupling_size_MHz": 12.8, "highest_NQR_line_MHz": 6.6}, "Cl3": {"Vzz_1e21_V_per_m2": -6.39, "asymmetry": 0.5, "Vzz_axis": "at 90° to its shortest bond (to Nb)", "isotope": "35Cl", "quadrupole_coupling_size_MHz": 12.6, "highest_NQR_line_MHz": 6.56}}}, "structure": {"cell": {"a": 9.269, "c": 25.642}, "sites": [["Eu", "3a", 0, 0, 0], ["Nb", "18f", 0.0343, 0.2004, 0.5476], ["Cl", "18f", 0.0416, 0.2646, 0.9379], ["Cl", "18f", 0.0392, 0.2294, 0.3911], ["Cl", "18f", 0.0651, 0.247, 0.1668]], "relaxed_in": "r²SCAN+rVV10", "starting_structure": "a guess, made by putting other elements into another crystal's structure, and relaxing or resizing it with learned potentials"}, "ground_state": {"method": "r²SCAN+rVV10", "program": "dft", "energy_above_hull_meV_per_atom": 33, "magnetic_order": "ferrimagnetic", "kind_of_order_is_decided_in_this_method": false}, "notes_on_the_results": {"notes": ["In 10²¹ V/m², Vzz comes out as +1.02 (asymmetry 0.90) at Eu. That isn't given as a value, since it changes much with the k-points.", "At Nb, a coarser mesh of k-points may change the gradient by up to a quarter, or by 0.04 × 10²¹ V/m² where it is small.", "The gradients are those of the magnetic state, whose order, uneven filling of the orbitals or slight distortion can give a site a gradient or an asymmetry that the structure's symmetry forbids. Where it makes a site's atoms differ, the largest is given. Vzz runs from +0.98 to +1.02 at Eu. An NQR line leaves out the hyperfine field of that order, which would split it.", "Where the asymmetry is near 1, Vzz's sign and axis say little.", "The remaining notes are on the crystal's structure and ground state.", "The magnetic order is undecided, since the lowest states are too close to rank with confidence.", "A non-collinear magnetic order, of which none was calculated, is likely to be lower.", "The ground state's Fermi level lies less than 0.1 eV above a gap of about 0.4 eV, with 2 electrons between them for every 50 atoms, and about 0.2 eV below a gap of about 0.8 eV, with 4 holes between them for every 50 atoms. r²SCAN puts europium's filled 4f states too high, which often closes a gap, and then makes its magnetic order unreliable. In that functional the crystal's electrons nearly fill whole bands, so the real one may well be a semiconductor.", "r²SCAN+rVV10 can choose the wrong magnetic order in a metal."]}, "run_times": {"this_property": ["r²SCAN+rVV10 single point with electric field gradients, with its SCF unconverged, 2 runs (50 atoms, spin-polarised): 45 min (48 k-points) and 47 min (90 k-points) on 16 vCPUs (Intel Xeon).", "r²SCAN+rVV10 single point with electric field gradients, 2 runs (50 atoms, spin-polarised): 76 min (48 k-points) and 2.0 h (90 k-points) on 32 vCPUs (Intel Xeon).", "r²SCAN+rVV10 single point, with its SCF unconverged, 2 runs (50 atoms, 128 k-points, spin-polarised): 36 min to 1.7 h each on 32 vCPUs (Intel Xeon).", "r²SCAN+rVV10 single point, out of memory (50 atoms, 128 k-points, spin-polarised): 3 s on 32 vCPUs (Intel Xeon).", "Together these used 202 vCPU-hours."]}}